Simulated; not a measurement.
{"formula": "Pb8MnSi6O21", "space_group": "R-3c", "property": "electric field gradients and quadrupole couplings", "method": {"name": "r²SCAN+U (U = 1.7 eV on Mn)", "program": "dft", "known_error": "In our tests on 74 crystals, none a known magnet or with a U, 83 quadrupole couplings lay typically 10% from the measured ones, but small ones can be far off, and in four salts with nearly degenerate d orbitals Fe's Mössbauer splittings were mostly 1.6 to 3 times too large."}, "notes": ["The gradients are for atoms at rest. Vzz is the tensor's principal value of largest size. A coupling is the size of eQVzz/h, for the isotope's tabulated quadrupole moment Q (Stone, IAEA, INDC(NDS)-0833, 2021). A site's number counts its element's sites in the structure's order.", "Spin–orbit coupling is left out, which can move the gradients at and beside Pb. In our tests it moved some heavy elements' by next to nothing, and Bi's in Bi₂Se₃ by over half.", "We haven't compared a gradient at Pb1 and Pb2 with measurement, so the known error doesn't cover it.", "The gradients are those of the magnetic state, whose order, uneven filling of the orbitals or slight distortion can give a site a gradient or an asymmetry that the structure's symmetry forbids. Where it makes a site's atoms differ, the largest is given. An NQR line leaves out the hyperfine field of that order, which would split it.", "The remaining notes are on the crystal's structure and ground state.", "In our tests on oxides of divalent Mn or Ni, the gap in r²SCAN with a U was mostly too narrow, by up to 1.8 eV.", "r²SCAN+U can choose the wrong magnetic order, or give one to a crystal that really has none."], "caution": "The crystal's structure or ground state is in some doubt; see the notes after the results.", "structure": {"cell": {"a": 9.843, "c": 38.44}, "sites": [["Pb", "12c", 0, 0, 0.1628], ["Pb", "36f", 0.0211, 0.2573, 0.4604], ["Mn", "6a", 0, 0, 0.25], ["Si", "36f", -0.004, 0.398, 0.9511], ["O", "18e", 0.387, 0, 0.25], ["O", "36f", -0.047, 0.3786, 0.1823], ["O", "36f", 0.0394, 0.186, 0.2121], ["O", "36f", 0.0613, 0.4767, 0.057]], "relaxed_in": "r²SCAN+U (U = 1.7 eV on Mn)", "starting_structure": "a calculated one from the Materials Project"}, "values": {"sites": {"Pb1": {"Vzz_1e21_V_per_m2": -4.76, "asymmetry": 0.0}, "Pb2": {"Vzz_1e21_V_per_m2": -40.0, "asymmetry": 0.21}, "Mn": {"Vzz_1e21_V_per_m2": -3.26, "asymmetry": 0.0, "Vzz_axis": "along c", "isotope": "55Mn", "quadrupole_coupling_size_MHz": 26.0, "highest_NQR_line_MHz": 7.79}, "Si": {"Vzz_1e21_V_per_m2": 2.25, "asymmetry": 0.35}, "O1": {"Vzz_1e21_V_per_m2": 6.52, "asymmetry": 0.57, "isotope": "17O", "quadrupole_coupling_size_MHz": 4.04, "highest_NQR_line_MHz": 1.15}, "O2": {"Vzz_1e21_V_per_m2": 4.16, "asymmetry": 0.17, "isotope": "17O", "quadrupole_coupling_size_MHz": 2.57, "highest_NQR_line_MHz": 0.767}, "O3": {"Vzz_1e21_V_per_m2": 3.28, "asymmetry": 0.68, "isotope": "17O", "quadrupole_coupling_size_MHz": 2.03, "highest_NQR_line_MHz": 0.566}, "O4": {"Vzz_1e21_V_per_m2": 5.85, "asymmetry": 0.47, "isotope": "17O", "quadrupole_coupling_size_MHz": 3.62, "highest_NQR_line_MHz": 1.04}}}, "ground_state": {"method": "r²SCAN+U", "program": "dft", "energy_above_hull_meV_per_atom": 0, "magnetic_order": "ferromagnetic", "kind_of_order_is_decided_in_this_method": false}, "notes_on_the_results": {"notes": ["By Löwdin's projections, Mn's d orbitals hold 5.21 electrons, and dxy + dx²−y² − (dxz + dyz)/2 − dz² is −0.02, with z along the axis of Vzz. These counts move charge from anions to cations, so they compare only between sites with like neighbours, and to about 0.03 electron. A positive imbalance makes Vzz more positive, but uneven p orbitals, which aren't counted, often outweigh it.", "The remaining notes are on the crystal's structure and ground state.", "The crystal's relaxation moved far from the starting structure.", "The magnetic order is undecided, since the lowest states are too close to rank with confidence. The spins lie 8.6 Å or more apart and hardly couple, so they would be paramagnetic at all but the lowest temperatures.", "The gap depends on the order: in r²SCAN+U and on the same k-points, another state, with opposed spins and no net moment, has a gap that is 0.06 eV wider."]}, "run_times": {"this_property": ["r²SCAN+U single point with electric field gradients (72 atoms, 49 k-points, spin-polarised): 83 s on 16 vCPUs (AMD EPYC).", "r²SCAN+U single point (72 atoms, 49 k-points, spin-polarised): 98 s on 16 vCPUs (AMD EPYC).", "Together these used 48 vCPU-minutes."]}}